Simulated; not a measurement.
{"formula": "BaMn2PN", "space_group": "Cmcm", "property": "phonon spectrum", "method": {"name": "harmonic phonons by finite displacements in r²SCAN", "program": "Our DFT code for the forces and phonopy 4.13 for the interpolation, with our own scripts for the force constants and sums", "known_error": "In our tests of r²SCAN, 11 of 136 crystals with a measured structure had an imaginary mode, and in 7 crystals whose lowest mode was at 20i to 73i cm⁻¹, VASP's lay within 9 cm⁻¹ of it."}, "notes": ["The force constants are from frozen waves at 6 distinct wavevectors, on a superlattice that is at least 10 Å across.", "The LO–TO splitting is from Born charges and ε∞ found by perturbation theory in our DFT code with PBEsol+U, on the crystal as relaxed in PBEsol+U, with a U of 3.9 eV on Mn, so the longitudinal modes and the highest frequency are less sure than the rest.", "The optical frequencies at Γ are without the shift of the longitudinal modes.", "The zone's boundary is listed only where a wave doubles the cell.", "The dispersion's lines are in the reciprocal axes of the conventional cell, and run from Γ up to the wave that doubles the primitive cell. A point with * is interpolated, which is least sure for the lowest branches, and can make a real mode imaginary. At ζ = 0 the longitudinal modes have their shift for that direction.", "A negative frequency is an imaginary one.", "Wavevectors q are in the reciprocal axes of the conventional cell. After ≡ comes the shortest equivalent one.", "The remaining notes are on the crystal's structure and ground state.", "r²SCAN can choose the wrong magnetic order, or give one to a crystal that really has none."], "caution": "Some of these results are doubtful; see the notes after them.", "structure": {"cell": {"a": 5.493, "b": 12.582, "c": 5.423}, "sites": [["Ba", "4c", 0, 0.2471, 0.25], ["Mn", "8e", 0.2676, 0, 0], ["P", "4c", 0, 0.8856, 0.25], ["N", "4c", 0, 0.5633, 0.25]], "relaxed_in": "r²SCAN", "starting_structure": "a calculated one from the Alexandria database"}, "values": {"has_imaginary_modes": true, "most_imaginary_frequency_cm-1": -24, "most_imaginary_at": "q = (1, 0, 0) ≡ (0, 1, 0)", "highest_frequency_cm-1": 503, "optical_frequencies_at_gamma_cm-1": [69, 72, 72, 82, 90, 113, 131, 145, 155, 186, 188, 214, 215, 217, 235, 275, 285, 285, 287, 299, 314, 360, 398, 413, 430, 443, 472], "highest_longitudinal_frequency_at_gamma_cm-1": 503, "frequencies_at_zone_boundary_cm-1": {"q = (1, 0, 0) ≡ (0, 1, 0)": [-24, -24, 44, 56, 72, 102, 105, 106, 110, 130, 143, 157, 186, 188, 213, 214, 222, 231, 274, 285, 286, 287, 309, 312, 376, 393, 413, 430, 441, 473], "q = (1/2, 1/2, 0)": [45, 70, 70, 70, 78, 81, 92, 96, 124, 134, 134, 176, 183, 194, 204, 219, 238, 240, 273, 273, 286, 288, 292, 307, 364, 394, 424, 443, 475, 481], "q = (1/2, 1/2, 1/2)": [51, 51, 65, 65, 82, 82, 122, 122, 133, 133, 151, 151, 184, 184, 221, 221, 233, 233, 282, 282, 285, 285, 303, 303, 371, 371, 428, 428, 465, 465], "q = (0, 0, 1/2)": [55, 55, 71, 71, 81, 81, 105, 105, 117, 117, 170, 170, 184, 184, 214, 214, 226, 226, 285, 285, 289, 289, 298, 298, 378, 378, 421, 421, 486, 486], "q = (1, 0, 1/2) ≡ (0, 1, 1/2)": [61, 61, 63, 63, 83, 83, 114, 114, 120, 120, 170, 170, 180, 180, 213, 213, 230, 230, 284, 284, 284, 284, 292, 292, 380, 380, 421, 421, 484, 484]}, "dispersion_cm-1": {"(ζ, 0, 0)": {"ζ = 0": [0, 0, 0, 72, 72, 82, 88, 90, 113, 131, 145, 155, 186, 188, 214, 215, 217, 235, 275, 285, 285, 299, 303, 314, 360, 398, 413, 443, 472, 498], "ζ = 1/2*": [46, 64, 70, 77, 78, 82, 91, 94, 124, 134, 134, 176, 183, 194, 205, 218, 238, 240, 273, 273, 286, 287, 294, 307, 364, 395, 424, 443, 475, 481], "ζ = 1": [-24, -24, 44, 56, 72, 102, 105, 106, 110, 130, 143, 157, 186, 188, 213, 214, 222, 231, 274, 285, 286, 287, 309, 312, 376, 393, 413, 430, 441, 473]}, "(0, ζ, 0)": {"ζ = 0": [0, 0, 0, 69, 72, 72, 82, 90, 131, 144, 145, 155, 186, 188, 214, 215, 217, 236, 275, 285, 285, 287, 314, 320, 360, 410, 413, 430, 443, 472], "ζ = 1/2*": [-18, -13, 54, 57, 60, 72, 96, 103, 131, 134, 144, 156, 186, 188, 213, 215, 218, 234, 274, 285, 286, 287, 312, 315, 367, 403, 413, 430, 442, 472], "ζ = 1": [-24, -24, 44, 56, 72, 102, 105, 106, 110, 130, 143, 157, 186, 188, 213, 214, 222, 231, 274, 285, 286, 287, 309, 312, 376, 393, 413, 430, 441, 473]}, "(0, 0, ζ)": {"ζ = 0": [0, 0, 0, 69, 72, 82, 86, 90, 113, 131, 147, 155, 186, 188, 214, 215, 217, 235, 285, 285, 287, 297, 299, 314, 360, 398, 413, 430, 472, 503], "ζ = 1/4*": [20, 47, 58, 73, 79, 80, 85, 113, 119, 125, 136, 159, 182, 197, 217, 218, 224, 225, 285, 286, 288, 292, 295, 309, 366, 391, 415, 428, 476, 498], "ζ = 1/2": [55, 55, 71, 71, 81, 81, 105, 105, 117, 117, 170, 170, 184, 184, 214, 214, 226, 226, 285, 285, 289, 289, 298, 298, 378, 378, 421, 421, 486, 486]}}, "density_of_states": {"bin_width_cm-1": 40, "percent_of_modes": [1, 14, 12, 9, 9, 13, 4, 17, 0, 7, 5, 7, 1], "percent_imaginary": 0.1}, "mean_frequency_cm-1": null, "zero_point_energy_meV_per_atom": null, "vibrational_entropy_J_per_K_mol_atoms": null, "isochoric_heat_capacity_J_per_K_mol_atoms": null}, "ground_state": {"method": "r²SCAN", "program": "our DFT code", "energy_above_hull_meV_per_atom": 24, "magnetic_order": "antiferromagnetic"}, "notes_on_the_results": {"notes": ["There are imaginary modes at 1 of the 6 wavevectors that were calculated. The lowest calculated mode is 24i cm⁻¹ at the zone-boundary point q = (1, 0, 0) ≡ (0, 1, 0). It has 54% of its kinetic energy on Mn and 27% on Ba, and moves the atoms mostly along c. N moves furthest. So the crystal would probably distort at 0 K, unless zero-point motion prevents it. Heat can make such a structure stable, which harmonic phonons can't show.", "The sums over the modes don't count as values, since they need every mode to be real. With every imaginary mode, which is 0.1% of all, taken as a real one of the same size, the sums over the zone give a mean frequency of 224 cm⁻¹, a zero-point energy of 41.7 meV per atom, and at 298 K an entropy of 29.7 and a heat capacity of 22.1 J/(K·mol of atoms). The lowest gap in the spectrum runs from 245 to 273 cm⁻¹.", "The forces are those of its calculated antiferromagnetic order at 0 K.", "The remaining notes are on the crystal's structure and ground state.", "Without a U, the gap in r²SCAN of a compound with moments on an open d shell can be several times too narrow."]}, "run_times": {"this_property": ["Our DFT code, r²SCAN single point, 43 runs (spin-polarised): from 13 s (10 atoms, 288 k-points) to 4.8 min (20 atoms, 144 k-points) on 16 vCPUs, summing to 64 min.", "Our DFT code, PBEsol+U single point, 3 runs (10 atoms, spin-polarised): from 18 s (75 k-points) to 43 s (256 k-points) on 4 vCPUs (Intel Xeon), summing to 93 s.", "Our DFT code, PBEsol+U relaxation (10 atoms, 120 k-points, spin-polarised, 6 steps): 7 s on 16 vCPUs (AMD EPYC).", "Our DFT code, PBEsol+U single point with band energies (10 atoms, 200 k-points, bands at 127 k-points, spin-polarised): 27 s on 16 vCPUs (Intel Xeon).", "Our DFT code, PBEsol+U single point with band energies, 2 runs (10 atoms, 200 k-points, spin-polarised): 32 s (bands at 23 k-points) and 32 s (bands at 10 k-points) on 4 vCPUs (Intel Xeon).", "Our DFT code, PBEsol+U DFPT permittivity and Born charges with their ground state (10 atoms, 120 k-points, further k-points of its own for the field's response, spin-polarised): 61 s on 16 vCPUs (AMD EPYC).", "phonopy, phonon spectrum and thermal properties from given force constants (10 atoms): 2 s on 4 vCPUs (AMD EPYC).", "phonopy, phonon density of states from given force constants (10 atoms): 2 s on 4 vCPUs (AMD EPYC).", "phonopy, phonon dispersion from given force constants (10 atoms): 2 s on 4 vCPUs (AMD EPYC).", "Together these used 18 vCPU-hours."]}}